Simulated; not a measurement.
{"formula": "YAg3Te3", "space_group": "R-3", "property": "lattice thermal conductivity", "of": {"temperature_K": 600}, "method": {"name": "the phonons' Boltzmann equation with three-phonon, four-phonon and isotope scattering, and wave-like tunnelling between branches, on forces from r²SCAN+rVV10", "program": "The DFT code, phono3py 4.13 and FourPhonon 1.3, with our own scripts for the force constants", "known_error": "In our tests near 300 K, some in PBEsol, crystals that were too anharmonic for this method or had imaginary modes came out at 0.3 to 4 times the measured value."}, "notes": ["The crystal is taken as perfectly ordered, and any mixing of its elements on one kind of site, as in a solid solution, would usually lower the conductivity, and greatly if their masses differ widely.", "Wavevectors q are in the reciprocal axes of the conventional cell.", "The values leave out spin–orbit coupling.", "The remaining notes are on the crystal's structure and ground state.", "r²SCAN+rVV10 puts Cu's and Ag's filled d levels too high, so such a compound's gap is typically 0.6 to 1.1 eV too narrow, and can close.", "With spin–orbit coupling a gap in r²SCAN+rVV10 is usually too narrow, so it needn't be nearer the real one than the gap without."], "caution": "Some of these results are doubtful; see the notes after them.", "values": {"conductivity_W_per_m_K": null}, "structure": {"cell": {"a": 7.726, "c": 21.998}, "sites": [["Ag", "18f", 0.0058, 0.3626, 0.3693], ["Y", "6c", 0, 0, 0.1677], ["Te", "18f", 0.0007, 0.3187, 0.5734]], "relaxed_in": "r²SCAN+rVV10", "starting_structure": "a calculated one from the Open Quantum Materials Database"}, "ground_state": {"method": "r²SCAN+rVV10", "program": "dft", "energy_above_hull_meV_per_atom": 11, "magnetic_order": "none"}, "notes_on_the_results": {"notes": ["The conductivity isn't settled, since in displacements as large as thermal motion's at 600 K the cubic forces are 36.5% of the harmonic ones, and we trust force constants of the lattice at rest only up to 30%. The fitted force constants give no imaginary phonon.", "Its phonons' widths are on average 40.5% of their frequencies, counting none as over 100%, where we trust this perturbation theory only up to 8%. Without four-phonon scattering, whose calculated rates are unsure once they are so high, the mean width would be 19.3%. The solution itself came to 0.25 W/(m K), as a mean over directions. That and the figures below may be far off, and count as no values. In our tests, crystals that were too anharmonic mostly came out at 0.4 to 0.9 times their measured conductivities, but CuI at 4 times. The force constants were fitted to the forces in 100 randomly displaced supercells, with Born charges found by perturbation theory with r²SCAN.", "By direction, the solution came to 0.24 W/(m K) in the plane of a and b, and 0.26 along c.", "The heat capacity is 1.52 MJ/(m³ K). In displacements as large as classical thermal motion's, the cubic forces are 37% of the harmonic ones. The strongest bonds set that figure, which says little of a loosely held atom. Over all the modes, most of which carry little heat, the phonons' widths are on average 40.5% of their frequencies, and would be 19.3% without four-phonon scattering. Four-phonon collisions make 50% of the scattering of those that carry the heat.", "Half of the heat is carried by phonons below 45 cm⁻¹, and nine tenths below 154, in a spectrum that reaches 175. Half is carried by free paths of over 0.19 nm, in modes that hold 5.0% of the heat capacity. Half is carried by phonons that are faster than 0.76 km/s, and half by those that live longer than 0.29 ps. These medians follow whichever modes still carry the heat, so more scattering can raise them.", "By frequency, in steps of 20 cm⁻¹ from zero, the shares of the heat are 30, 17, 10, 7, 8, 4, 8 and 12%, with 5% above 160. By branch, counted from the lowest at each wavevector, the first 6 carry 21, 12, 9, 2, 1 and 2%, and the other 36 together 53%.", "These are the 8 modes with the largest shares of the heat on this mesh of 729 wavevectors, each with its number of equivalent wavevectors, its frequency, speed and lifetime, and their joint share: branch 1 at q = (1/9, 0, 0), ×6, 8 cm⁻¹, 1.4 km/s, 5.1 ps, 5.8%; branch 1 at q = (0, 1/9, 1/3), ×6, 12 cm⁻¹, 1.6 km/s, 2.7 ps, 3.2%; branch 3 at q = (1/9, 0, 0), ×6, 16 cm⁻¹, 2.7 km/s, 0.73 ps, 3.0%; branch 3 at q = (0, 0, 1/3), ×2, 16 cm⁻¹, 3.1 km/s, 1.0 ps, 1.9%; branch 2 at q = (0, 1/9, 1/3), ×6, 13 cm⁻¹, 1.6 km/s, 1.5 ps, 1.8%; branch 1 at q = (2/9, 0, 0), ×6, 15 cm⁻¹, 1.3 km/s, 2.7 ps, 1.8%; branch 2 at q = (1/9, 0, 1/3), ×6, 13 cm⁻¹, 1.6 km/s, 0.90 ps, 1.1%; branch 2 at q = (1/9, 0, 0), ×6, 9 cm⁻¹, 1.6 km/s, 0.77 ps, 1.1%. The modes nearest Γ also stand for the longer waves that the mesh misses, so their shares, and those of the lowest frequencies, depend on the mesh. The four-phonon rates are sampled at random, so the lifetime and share of a mode that is scattered mostly that way can be far off.", "It would be 21% higher without four-phonon scattering, the same with one isotope of each element, and the same by relaxation times. Tunnelling between modes gives 88% of it, or 0.22 W/(m K), which is left out of the shares of the heat above. In grains of 100 nm, whose walls scatter every phonon, it is 0.25 W/(m K), or 100% as much. That includes 0.22 W/(m K) of tunnelling, which was calculated again with the walls' scattering added to the modes' widths. Of the heat in those grains, tunnelling aside, half is carried below 46 cm⁻¹ and nine tenths below 154, and the lowest three branches carry 42%. With tunnelling, the conductivity within such a grain is 0.24 W/(m K) along a, 0.24 along b and 0.26 along c. Tunnelling isn't calculated again for the mean values without four-phonon scattering and with one isotope of each element, but is held at 0.22 W/(m K).", "By the fitted force constants, the lowest optical mode at Γ is 33 cm⁻¹, with 59% of its kinetic energy on Ag and 39% on Te; and the lowest mode of the waves that double the cell, at q = (1/2, 0, 1/2), is 26 cm⁻¹, moving the atoms mostly perpendicular to c, with 68% of its kinetic energy on Ag and 26% on Te. Under 40 cm⁻¹ the fit can be off by tens of cm⁻¹, and can hide a weak instability. A mode can be low because its atoms are heavy, so these shares needn't show which atom is held most loosely.", "At 600 K its phonons are strongly damped. Heat then also shifts their frequencies, which is left out, and can change the value by a third or more.", "A separate calculation of its harmonic spectrum, by frozen waves, found no imaginary mode at its own wavevectors."]}, "run_times": {"this_property": ["Drawing of randomly displaced supercells: 2 s on 4 vCPUs (Intel Xeon).", "r²SCAN+rVV10 single point, 104 runs: from 10 s (42 atoms, 6 k-points) to 42 s (70 atoms, 9 k-points) on 16 vCPUs (AMD EPYC), summing to 37 min.", "r²SCAN DFPT permittivity and Born charges with their ground state (14 atoms, 4×4×4 k-mesh, further k-points of its own for the field's response): 1.8 min on 16 vCPUs (AMD EPYC).", "phono3py and FourPhonon, phonon Boltzmann transport with three-phonon scattering and randomly sampled four-phonon processes, after a fit of force constants to given forces (14 atoms, 729 three-phonon q-points): 7.8 min on 16 vCPUs (AMD EPYC).", "Together these used 12 vCPU-hours."]}}